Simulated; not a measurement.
{"formula": "BaSrIrSi", "space_group": "R3m", "property": "Bader charges", "method": {"name": "r²SCAN+rVV10, with Bader's analysis of the density", "program": "our DFT code", "known_error": "In our tests on over 100 crystals, our DFT code's and VASP's mean charges of an element differed by 0.01 e in the median, and by about 0.3 e at most, in perchlorates, where our DFT code's match a calculation with all the electrons."}, "notes": ["A Bader charge is not an oxidation state: in a salt it's usually smaller, and in an alloy it also counts how the atoms share the space.", "Our own script averages the atoms' charges, and gives any maximum of the density on a bond between two like atoms of a non-metal or metalloid to those atoms.", "Electrons between the atoms, as in an electride, count as an atom's unless the density has a maximum there.", "The values leave out spin–orbit coupling."], "structure": {"cell": {"a": 4.176, "c": 26.054}, "sites": [["Ba", "3a", 0, 0, 0], ["Sr", "3a", 0, 0, 0.1696], ["Ir", "3a", 0, 0, 0.7535], ["Si", "3a", 0, 0, 0.4218]], "relaxed_in": "r²SCAN+rVV10", "starting_structure": "a calculated one from the Alexandria database"}, "values": {"mean_charges_e": {"Ba": 0.94, "Sr": 0.8, "Ir": -2.02, "Si": 0.28}, "mean_basin_volumes_Å3": {"Ba": 38.8, "Sr": 41.3, "Ir": 32.3, "Si": 18.8}}, "ground_state": {"method": "r²SCAN+rVV10", "program": "our DFT code", "energy_above_hull_meV_per_atom": 55, "magnetic_order": "none"}, "run_times": {"this_property": ["Our DFT code, r²SCAN+rVV10 single point with Bader charges (4 atoms, 2,000 k-points): 31 s on 4 vCPUs (AMD EPYC)."]}}